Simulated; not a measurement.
{"formula": "KPu2Cl7", "space_group": "Cmmm", "property": "refractive index and optical absorption", "method": {"name": "r²SCAN+rVV10 by independent particles, moved to HSE06's gap, without excitons, local fields, phonons or spin–orbit coupling", "program": "dft", "known_error": "We have no test on magnets, and in our tests on 54 other crystals with direct gaps over 1.2 eV, it missed the refractive index measured below the gap by 3% on average."}, "notes": ["Spin–orbit coupling, which is left out, splits a partly filled f shell, and may change the gap and this spectrum markedly.", "The onsets share the error of HSE06's gap. We have no test on such magnets, and in our tests on four magnetic dioxides of actinides HSE06 missed the measured gap by 0.3 eV on average.", "The remaining notes are on the crystal's structure and ground state.", "A partly filled 5f shell has several states in r²SCAN, and a calculation can end in one that is up to 0.1 eV per atom above the lowest, with another gap and another ranking of the magnetic orders.", "r²SCAN puts the filled 5f levels of plutonium too high and the empty ones too low, so the real gap may be much wider than r²SCAN's, as it was by 1.5 to 2 eV in our tests of three dioxides.", "With spin–orbit coupling a gap in r²SCAN+rVV10 is usually too narrow, so it needn't be nearer the real one than the gap without.", "r²SCAN+rVV10 can choose the wrong magnetic order, or give one to a crystal that really has none."], "caution": "Some of these results are doubtful; see the notes after them.", "structure": {"cell": {"a": 8.643, "b": 13.801, "c": 5.372}, "sites": [["K", "2a", 0, 0, 0], ["Pu", "4j", 0, 0.3026, 0.5], ["Cl", "2c", 0.5, 0, 0.5], ["Cl", "4i", 0, 0.2861, 0], ["Cl", "8q", 0.1871, 0.1364, 0.5]], "relaxed_in": "r²SCAN+rVV10", "starting_structure": "a calculated one from the Alexandria database"}, "values": {"refractive_index_at_long_wavelengths": 1.68, "electronic_permittivity": 2.83, "refractive_index_at_589_nm": 1.71, "refractive_index_at_589_nm_by_polarisation": {"along a": 1.71, "along b": 1.72, "along c": 1.69}, "birefringence_at_long_wavelengths": 0.027, "birefringence_at_589_nm": 0.032, "abbe_number": 39, "onset_of_direct_absorption_at_1_per_μm_eV": 3.63, "onset_above_band_gap_eV": 0.15, "onset_of_direct_absorption_at_10_per_μm_eV": 5.62, "direct_absorption_at_589_nm_per_μm": 0, "efficiency_of_an_ideal_solar_cell_0.5_μm_thick_by_direct_absorption_percent": 0.6}, "ground_state": {"method": "r²SCAN+rVV10", "program": "dft", "energy_above_hull_meV_per_atom": 91, "magnetic_order": "antiferromagnetic"}, "notes_on_the_results": {"notes": ["Every transition is moved up by 2.51 eV, which makes the least direct gap 3.53 eV, as in HSE06. The band gap in HSE06 is 3.48 eV, and without phonons nothing is absorbed between the two.", "The transition across r²SCAN+rVV10's least direct gap is forbidden or nearly so: its Kane energy 2|p|²/m is under 0.01 eV. No transition at that point up to 3.0 eV higher has a mean Kane energy of 1 eV.", "Some polarisation reaches 1 per μm at 3.61 eV, and each has done so by 4.28 eV. But they don't all reach it at once until 5.65 eV. By axis, it is first reached at 3.86 eV along a, 3.61 eV along b and 4.28 eV along c.", "Up to 11 eV, the mean ε₂, smoothed by 0.1 eV, has peaks of 0.19 at 3.9 eV, 1.5 at 6.5 eV, 0.84 at 7.2 eV and 2.6 at 9.1 eV.", "The shift exceeds the gap that it corrects, so the strength of the absorption near the edge is uncertain. Where that absorption is strong, the index is uncertain too, even at long wavelengths. In a magnet one shift for all transitions is crude, and those within an ion's own shell, which colour many such crystals, are missing. Its magnetic order, with its orbitals, has less symmetry than the given structure, and so adds to any difference between polarisations. Domains, or warmth, would average that part out. With Pu, spin–orbit coupling could lower the edge by anything from almost nothing to about 1.2 eV, and no value from this spectrum is corrected for that. If p, d or f levels of Pu form a band edge, spin–orbit coupling mixes them, which can brighten a weak or forbidden transition, though not one that parity forbids, and can shrink the spread between polarisations. r²SCAN+rVV10 misplaces the f levels of Pu, so the transitions from or to them are unreliable.", "The order of its spins splits polarisations that the given structure makes alike, so the spread of the onsets is unsure, and the birefringence may owe something to that order.", "The remaining notes are on the crystal's structure and ground state.", "The ground state's moments on plutonium are the spins alone, without the orbital moments that spin–orbit coupling brings. The real moments on plutonium, and their order, may be quite different, or they may vanish."]}, "run_times": {"this_property": ["HSE06 single point with band energies (20 atoms, 12 k-points, bands at 3 k-points, spin-polarised): 23 min on 16 vCPUs (Intel Xeon).", "HSE06 single point with band energies (20 atoms, 12 k-points, bands at 3 k-points, spin-polarised): 9.8 min on 32 vCPUs (Intel Xeon).", "PBEsol+U single point, 2 runs (20 atoms, 6 k-points, spin-polarised): 25 to 44 s each on 4 vCPUs (Intel Xeon).", "PBEsol+U search for the lowest filling of the orbitals (20 atoms, 6 k-points, spin-polarised, light settings): 3.7 min on 4 vCPUs (Intel Xeon).", "r²SCAN+rVV10 single point with independent-particle optics, 2 runs (20 atoms, 96 k-points, spin-polarised): 3.7 min (1 k-point for the optics, 81 empty bands) and 21 min (159 empty bands, k·p interpolation between the k-points) on 16 vCPUs.", "Together these used 18 vCPU-hours."]}}